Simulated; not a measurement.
{"formula": "K2Ge3Cl8", "space_group": "C2/m", "property": "relaxed structure and formation energy", "method": {"name": "r²SCAN+rVV10", "program": "dft"}, "notes": ["A learned potential took the relaxation's first steps, and DFT finished it. No distortion of lower symmetry was looked for, except any that an order of spins or orbitals brings, so the crystal may be unstable against one.", "The hull is built from a list of measured and predicted phases of these elements, in the same method. Most of those were relaxed by a learned potential and then loosely by DFT, which in a few left the potential's cell as it was.", "A label such as Ge1 counts that element's sites, in the structure's order.", "The formation energy is relative to bcc K, diamond Ge and Cl₂ molecules.", "Our list of phases has no other structure of this formula, so none was compared.", "The gap of a halide in r²SCAN+rVV10 is typically 25 to 35% too narrow, by our tests."], "values": {"formation_energy_eV_per_atom": -1.329, "energy_above_hull_meV_per_atom": 81, "cohesive_energy_eV_per_atom": 3.22, "band_gap_eV": 3.27, "gap_is_direct": false, "least_direct_gap_eV": 3.39, "density_g_per_cm3": 2.58, "volume_Å3_per_atom": 28.72, "magnetic_order": "none", "dimensions_of_bonding": 3, "is_polar": false, "nearest_neighbours_Å": {"Ge–Cl": 2.53, "K–Cl": 3.07}, "neighbours": {"K": "6 Cl at 3.07 to 3.13 Å [KCl₆ trigonal prism]", "Ge1": "6 Cl (4 at 2.67 and 2 at 2.68 Å) [GeCl₆ octahedron]", "Ge2": "6 Cl (2 at 2.53, 2 at 2.65 and 2 at 2.90 Å) [GeCl₆ octahedron, uneven bonds, angles 85 to 95°]", "Cl1": "3 Ge (1 at 2.68 and 2 at 2.90 Å) and 1 K at 3.12 Å", "Cl2": "2 Ge at 2.53 Å (95° apart) and 1 K at 3.09 Å", "Cl3": "2 Ge at 2.65 and 2.67 Å (96° apart) and 2 K at 3.07 and 3.13 Å"}, "shortest_distances_of_other_pairs_Å": {"Ge–Ge": 3.73}, "lowest_mixture_of_other_formulas": [{"formula": "KGeCl3", "space_group": "P2_1/m", "share_of_atoms": 0.769, "formation_energy_eV_per_atom": -1.544, "structure_is_by_analogy": true}, {"formula": "GeCl4", "space_group": "P2_1/c", "share_of_atoms": 0.192, "formation_energy_eV_per_atom": -1.155, "structure_is_from": "the Materials Project"}, {"formula": "Ge", "share_of_atoms": 0.038}], "energy_above_that_mixture_meV_per_atom": 81}, "structure": {"cell": {"a": 14.886, "b": 7.66, "c": 6.876, "beta": 107.78}, "sites": [["K", "4i", 0.262, 0, 0.8218], ["Ge", "2a", 0, 0, 0], ["Ge", "4h", 0, 0.2567, 0.5], ["Cl", "4i", 0.1172, 0, 0.3836], ["Cl", "4i", 0.3957, 0, 0.5557], ["Cl", "8j", 0.1043, 0.2414, 0.8891]], "relaxed_in": "r²SCAN+rVV10", "before_relaxation": {"source": "a calculated one from the Alexandria database", "space_group": "C2/m", "cell": {"a": 15.218, "b": 8.015, "c": 6.961, "beta": 108.51}, "sites": [["K", "4i", 0.2664, 0, 0.8308], ["Ge", "2a", 0, 0, 0], ["Ge", "4h", 0, 0.2599, 0.5], ["Cl", "4i", 0.1069, 0, 0.3968], ["Cl", "4i", 0.3952, 0, 0.551], ["Cl", "8j", 0.1045, 0.2319, 0.8903]]}}, "notes_on_the_results": {"notes": ["Through its 6 Cl, each Ge shares edges with 4 Ge. That count leaves out K.", "No moments survive from a start with parallel spins.", "The band gap is indirect, from a point near k = (0.94, 0.45, −0.49) to the zone-boundary point k = (1, 0, 0). The least direct gap lies at the zone-boundary point k = (1, 0, 0). Here k is in the reciprocal axes of the conventional cell."], "on_the_method": {"known_error": "On compounds with a large volume per atom in our tests, it missed measured formation enthalpies by 0.06 eV per atom and volumes by 1.7% on average. Its competing phases and elements may have used any of our builds. Put on one zero, their energies agreed within 0.13 meV per atom in nine of ten, but about one magnetic run in fifty ended in another state."}}, "run_times": {"relaxation_and_ground_state": ["The learned potential PET-MAD, first guess at the structure, which DFT may not use (13 atoms): 11 s on 4 vCPUs (Intel Xeon).", "r²SCAN+rVV10 single point (13 atoms, 30 k-points, spin-polarised): 34 s on 4 vCPUs (Intel Xeon).", "r²SCAN+rVV10 relaxation, 2 runs (13 atoms): 10 s (120 k-points, 2 steps) and 20 s (30 k-points, 8 steps) on 16 vCPUs (Intel Xeon).", "r²SCAN+rVV10 single point with band energies, 2 runs (13 atoms, 30 k-points): 11 s (bands at 20 k-points) and 16 s (bands at 62 k-points) on 16 vCPUs (Intel Xeon).", "r²SCAN+rVV10 single point with band energies (13 atoms, 30 k-points, bands at 15 k-points): 14 s on 4 vCPUs (Intel Xeon).", "Together these used 19 vCPU-minutes."]}}